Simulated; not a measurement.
{"formula": "Ga2SiS", "space_group": "I-42d", "property": "doping limits", "method": {"name": "r²SCAN supercells of the charged native defects, at one k-point, corrected for their size, and set against HSE06's band edges", "program": "VASP 6.6.1, with our DFT code for the band edges and the permittivity, and pydefect 0.10.1 for the correction", "known_error": "Where two crystals' limits differed by 0.75 eV or more, the one with the lower value had reached the higher measured carrier density in 26 of 26 p-type pairs, mostly against three oxides, and 36 of 47 n-type ones, and in wide gaps the limits can be too hopeful by 0.7 eV or more."}, "notes": ["The limits are from vacancies of Ga, Si and S; interstitial Ga, Si and S; the antisites S on Si, S on Ga, Si on Ga, Ga on S, Si on S and Ga on Si. Net charges are in brackets, with any spin. With its electrons paired, each is taken at its usual charges, or, if it has none, at growing charges of both signs, up to one that is too great for it, and beyond 4 only as far as its ions' full charges lead. Unpaired electrons are tried where one of those states has a level for them. A listed state needn't be the defect's stable one anywhere in the gap, and at a high charge may include carriers that the host traps beside it. The supercell has 48 atoms, and its images lie 10.4 Å apart. There, at one mean-value k-point, away from Γ, VASP relaxed 76 defect structures with PBEsol, and then, with r²SCAN, each defect's best at each charge that it held. A relaxation stops, often at its first step in the second functional, once it is predicted to gain under 4 meV more in the first or 8 meV in the second, and that gain is counted. One that runs out of steps may have up to 50 meV left. The size correction (after Kumagai and Oba) uses a static permittivity of 13.5 to 14.8 by axis.", "A limit is the Fermi level at which the first of these native defects costs nothing, and says nothing of whether a dopant dissolves or is shallow.", "The remaining notes are on the crystal's structure and ground state.", "The gap in r²SCAN is typically 20 to 30% too narrow, by our tests."], "caution": "Some of these results are doubtful; see the notes after them.", "structure": {"cell": {"a": 5.536, "c": 11.236}, "sites": [["Ga", "8d", 0.2392, 0.25, 0.125], ["Si", "4a", 0, 0, 0], ["S", "4b", 0, 0, 0.5]], "relaxed_in": "r²SCAN", "starting_structure": "a calculated one from the Alexandria database"}, "values": {"host_band_gap_eV": 2.12, "p_type_limit_above_valence_band_eV": 0.49, "n_type_limit_below_conduction_band_eV": 0.57, "growth_for_these_limits": "the only one that competing phases leave"}, "ground_state": {"method": "r²SCAN", "program": "our DFT code", "energy_above_hull_meV_per_atom": 51, "magnetic_order": "none"}, "notes_on_the_results": {"notes": ["Aligned by the mean electrostatic potential, HSE06's valence-band top lies 0.23 eV below r²SCAN's, and its conduction-band bottom 0.19 eV above r²SCAN's, whose gap is 1.70 eV with the supercell's settings. The chemical potentials are bounded by the crystal's competing phases, calculated in our DFT code with r²SCAN at 0 K. Any lower form of its own formula is ignored. These energies put the crystal 51 meV per atom above its competing phases of other formulas, so it is taken as level with them, which narrows the chemical potentials' range or fixes them. No growth is in equilibrium with so unstable a crystal. Its own atoms' chemical potentials are on average 0.05 eV higher than those that are used, and one element's may be many times that, which could shift a limit either way.", "p-type limit: 0.49 eV, counted from the valence-band top into the gap. With the Fermi level there, S on Si (2+) costs nothing. This is with chemical potentials, counted from the elements at 0 K, of 0.00 eV for Ga, 0.00 eV for Si and −1.55 eV for S, in equilibrium with elemental Ga, elemental Si and solid GaS from the Materials Project.", "In that growth, with the Fermi level at the valence-band top, the formation energies, in the order in which the donors would pin it, are −0.98 eV for S on Si (2+), −0.08 eV for Si on Ga (+), 0.78 eV for interstitial Ga (3+), 1.00 eV for Ga on S (3+), 0.69 eV for the S vacancy (2+), 1.39 eV for the Si vacancy (4+), 0.80 eV for Ga on S (2+, spin 1/2), 1.45 eV for the Si vacancy (3+, spin 1/2), 2.17 eV for interstitial Si (4+), 1.12 eV for the Si vacancy (2+), 1.17 eV for interstitial Ga (2+, spin 1/2), 1.92 eV for interstitial Si (3+, spin 1/2), 1.46 eV for interstitial Si (2+), 0.80 eV for Ga on S (+), 2.93 eV for S on Ga (3+), 2.47 eV for S on Ga (2+, spin 1/2), 1.45 eV for the S vacancy (+, spin 1/2), 1.47 eV for interstitial Ga (+), 1.65 eV for the Si vacancy (+, spin 1/2), 2.05 eV for interstitial Si (+, spin 1/2) and 2.67 eV for S on Ga (+). Where a defect costs more at a greater charge, by these energies it never takes that charge with the Fermi level in the gap. S on Si (2+) has 4 Ga at 2.48 Å, where Si had 4 Ga at 2.38 Å.", "n-type limit: 0.57 eV, counted from the conduction-band bottom into the gap. With the Fermi level there, Si on S (2−) costs nothing. This is in the same growth.", "In that growth, with the Fermi level at the conduction-band bottom, the formation energies, in the order in which the acceptors would pin it, are −1.15 eV for Si on S (2−), −0.45 eV for Ga on Si (−), −0.44 eV for the Si vacancy (2−), −0.49 eV for Ga on S (3−), −0.25 eV for Ga on S (2−, spin 1/2), −0.35 eV for the Si vacancy (4−), −0.24 eV for the Si vacancy (3−, spin 1/2), −0.05 eV for Si on S (−, spin 1/2), −0.04 eV for the Ga vacancy (3−), 0.15 eV for the S vacancy (2−), 0.15 eV for the Ga vacancy (2−, spin 1/2), 0.35 eV for Ga on S (−), 0.78 eV for the Si vacancy (−, spin 1/2), 1.63 eV for interstitial Si (2−), 3.44 eV for interstitial Si (4−), 1.84 eV for interstitial S (2−), 3.37 eV for interstitial Si (3−, spin 1/2), 1.17 eV for the S vacancy (−, spin 1/2), 2.32 eV for interstitial Si (−, spin 1/2) and 2.60 eV for interstitial S (−, spin 1/2). Where a defect costs more at a greater charge, by these energies it never takes that charge with the Fermi level in the gap. Si on S (2−) has 4 Ga at 2.36 Å, where S had 4 Ga at 2.44 Å.", "Ga on S (5+) and Ga on S (4+) are left out, since each doesn't hold that charge here, and takes electrons from the valence band or from distant atoms. Whether a defect holds a charge was tested only in PBEsol or r²SCAN, so a state that is left out might be held with the Fermi level between r²SCAN's band edge and HSE06's. A hole or an electron in a wide orbital that is made of a band's own states is taken to move with that band's edge from r²SCAN to HSE06. The formation energies above include that change, which is 0.46 eV for interstitial Si (4+), 0.23 eV for interstitial Si (3+, spin 1/2), 0.46 eV for S on Ga (3+), 0.46 eV for S on Ga (+), 0.23 eV for S on Ga (2+, spin 1/2), 0.46 eV for Ga on S (3+) and 0.23 eV for Ga on S (2+, spin 1/2)."]}, "run_times": {"this_property": ["Our DFT code, r²SCAN single point (8 atoms, 75 k-points): 6 s on 4 vCPUs (AMD EPYC).", "Our DFT code, HSE06 single point with band energies (8 atoms, 75 k-points, bands at 2 k-points): 42 s on 16 vCPUs (AMD EPYC).", "Our DFT code, r²SCAN single point with band energies (8 atoms, 147 k-points, bands at 4 k-points): 6 s on 4 vCPUs (Intel Xeon 6975P-C).", "Our DFT code, r²SCAN DFPT Γ-point phonons, permittivity and Born charges with their ground state (8 atoms, 5×5×5 k-mesh, 9×9×9 k-mesh for the density and further k-points of its own for the field's response): 46 s on 16 vCPUs (AMD EPYC).", "pydefect, finite-size charge corrections, 117 runs: 2 to 3 s each on 4 vCPUs, summing to 4.0 min.", "Its runs, timed or not, include those on the perfect crystal, and any on an element, but not those behind its hull of competing phases."]}}